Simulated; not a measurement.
{"formula": "Ba2ZnMoN4", "space_group": "Pmmn", "property": "elastic stiffness", "method": {"name": "r²SCAN, from the stresses under strains of about 1% with the atoms relaxed, at 0 K", "program": "dft", "known_error": "In our tests of r²SCAN on semiconductors and insulators without moments, the bulk modulus was typically 6% from the measured one (167 crystals), and the shear modulus 4%, mostly too high (57)."}, "notes": ["The constants are the independent ones, in Voigt's notation, with x along a and y in the plane of a and b.", "The remaining notes are on the crystal's structure and ground state.", "The gap in r²SCAN is typically 20 to 30% too narrow, by our tests."], "structure": {"origin_choice": 2, "cell": {"a": 6, "b": 7.089, "c": 6.535}, "sites": [["Ba", "4e", 0.25, 0.5018, 0.2431], ["Zn", "2a", 0.25, 0.25, 0.6925], ["Mo", "2b", 0.25, 0.75, 0.6832], ["N", "4e", 0.25, 0.5206, 0.8311], ["N", "4f", 0.5054, 0.25, 0.4866]], "relaxed_in": "r²SCAN", "starting_structure": "a calculated one from the Alexandria database"}, "values": {"bulk_modulus_GPa": null, "shear_modulus_GPa": null, "young_modulus_GPa": null, "poisson_ratio": null, "elastically_stable": false, "elastic_constants_GPa": {"C11": 193, "C12": 38.1, "C13": 57.4, "C22": 150, "C23": 59.8, "C33": 173, "C44": -29.8, "C55": 47.5, "C66": 47.5}, "density_g_per_cm3": 5.88}, "ground_state": {"method": "r²SCAN", "program": "dft", "energy_above_hull_meV_per_atom": 23, "magnetic_order": "none"}, "notes_on_the_results": {"notes": ["The crystal is mechanically unstable, and has no moduli: the strain ε₄ lowers its energy."]}, "run_times": {"this_property": ["r²SCAN relaxation in a fixed cell for the elastic constants, 7 runs (16 atoms, 72 k-points): from 7 s (2 steps) to 19 s (6 steps) on 16 vCPUs (AMD EPYC), summing to 1.8 min."]}}